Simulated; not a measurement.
{"formula": "CdCl2", "space_group": "R-3m", "property": "the optical frequencies, with the atoms that move in each", "method": {"name": "lattice dynamics at Γ, starting from the crystal as relaxed in BEEF-vdW", "program": "VASP 6.6.1", "run_in": "BEEF-vdW", "as_run": ["VASP calculated the vibrations at Γ from displacements in BEEF-vdW, for the relaxed crystal."], "in_general": "The harmonic frequencies at the zone centre of the primitive cell are calculated in the ground state's own method and magnetic order, for a metal or an insulator. They leave out the longitudinal shift, anharmonicity and the rest of the zone, so they can't show that a crystal is stable. Against 15 or more crystals' measurements, r²SCAN's and HSE06's highest frequency was typically 2 or 3% off, more if soft. Our DFT code gives the force constants, or VASP the forces on displaced atoms, from which our own scripts take them. The scripts impose the crystal's symmetry and the acoustic sum rule, and find the modes."}, "notes": ["VASP calculated the vibrations at Γ from displacements in BEEF-vdW, for the relaxed crystal."], "values": {"lowest_optical_vibration_at_Γ_in_cm⁻¹": 115, "highest_vibration_at_Γ_without_the_longitudinal_shift_in_cm⁻¹": 211}, "structure": {"cell": {"a": 3.937, "c": 18.437}, "sites": [["Cd", "3a", 0, 0, 0], ["Cl", "6c", 0, 0, 0.2549]], "relaxed_in": "BEEF-vdW", "starting_structure": "a measured one from the Crystallography Open Database"}, "notes_on_the_results": {"notes": ["Optical vibrations at Γ in cm⁻¹, each with the element that has the largest share of its kinetic energy: 115 (×2, 100% Cl), 134 (×2, 61% Cl), 193 (61% Cl), 211 (100% Cl). In a polar crystal these are the transverse frequencies.", "Each element's frequency in cm⁻¹, if one of its atoms moved in every primitive cell, all in step, with the other atoms held, as a root mean square over sites and directions: Cd 97 and Cl 139. That leaves out the forces between an atom and its own copies, the nearest 3.9 Å away, so an atom that moved alone could be far faster. The root mean square of all the frequencies at Γ, with the three acoustic ones as zero, is 126 cm⁻¹."]}, "run_times": {"this_calculation": ["VASP, BEEF-vdW forces in one displaced cell for Γ phonons, 3 runs (3 atoms, 108 k-points): 28 to 32 s each on 16 vCPUs, summing to 92 s."]}}